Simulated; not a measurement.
{"formula": "MgSe2", "space_group": "Pa-3", "property": "large polarons", "method": {"name": "r²SCAN, by Fröhlich's model and Feynman's solution of it, from the band masses, the Born charges and the vibrations at Γ", "program": "dft", "known_error": "In our tests on six simple semiconductors and halides, the electrons' coupling lay within 20% of the value that follows from measurements in five (listed by Devreese, arXiv:cond-mat/0004497) and was half of it in CuCl (whose measured phonon we took from memory), and holes, edges of d or f bands and compounds of Pb, Bi or Po weren't tested."}, "notes": ["Spin–orbit coupling is left out. Where an edge is made of the levels of Se, other than s levels, it can change that carrier's mass severalfold, and the other values change with the mass.", "Masses are in electron masses, at the polar phonons' energy from each band edge, and α is the Fröhlich coupling. The model leaves out short-range forces, which can trap a carrier whatever its α.", "Here k is in the reciprocal vectors of the cell that is given.", "The remaining notes are on the crystal's structure and ground state.", "The gap in r²SCAN is typically 20 to 30% too narrow, by our tests."], "structure": {"cell": {"a": 6.473}, "sites": [["Mg", "4a", 0, 0, 0], ["Se", "8c", 0.394, 0.394, 0.394]], "relaxed_in": "r²SCAN", "starting_structure": "a calculated one from the Materials Project"}, "values": {"electron_frohlich_coupling": 0.928, "electron_polaron_binding_meV": 34, "electron_polaron_mass_m_e": 0.85, "hole_frohlich_coupling": 1.16, "hole_polaron_binding_meV": 43, "hole_polaron_mass_m_e": 1.2, "mean_longitudinal_polar_phonon_meV": 36}, "ground_state": {"method": "r²SCAN", "program": "dft", "energy_above_hull_meV_per_atom": 0, "magnetic_order": "none"}, "notes_on_the_results": {"notes": ["ε∞ is 6.44 and ε₀ is 10.1, and 1/ε∞ − 1/ε₀, as a mean over directions, is 0.0564. The longitudinal polar modes that screen most lie at about 37 meV.", "Electrons, at a point near k = (0.25, 0.25, 0.25): the conductivity mass is 0.72, and α uses ⟨√m⟩² = 0.72. Summed over the polar modes, α is 0.93, and with a mean phonon of 36 meV the length √(ħ/2mω) is 12.1 Å. The polaron is bound by 34.0 meV, and its mass is 0.85. Another valley at Γ, 0.10 eV further from the gap, is left out.", "Holes, at a point near k = (0.19, 0, 0): the conductivity mass is 0.88, and α uses ⟨√m⟩² = 1.1. Summed over the polar modes, α is 1.16, and with a mean phonon of 36 meV the length √(ħ/2mω) is 9.7 Å. The polaron is bound by 42.6 meV, and its mass is 1.2. With the band's anisotropy, the coupling adds to the polaron's mass, to first order, as α = 1.62 would in a round band. By direction and band, the masses run from about 0.51 to 15 or more, so one mass stands for them only roughly. The band is no ellipsoid, and by a rough estimate its warping could change the polaron's mass by a tenth to a fifth.", "Each band within 0.12 eV of an edge is calculated out to 0.4 Å⁻¹ from it, and interpolated smoothly between the calculated directions. The conductivity mass is from the carriers' mean squared speed in those bands, by Boltzmann's weights. Their kT is set to two fifths of the phonons' energy, so that a parabolic band's current would be carried at that energy.", "For the coupling and the range of masses, a band is taken as a parabola in each direction, which understates α and the polaron's mass where it flattens further out. Where it doesn't reach the phonons' energy, the parabola is fitted where it comes nearest to that, and is rough. In the coupling, a split-off band counts by its Boltzmann factor at 300 K, or is left out if it's over 0.04 eV away and flat in some direction. A polaron's mass is the conductivity mass times the factor that Feynman's whole solution gives for the ellipsoid that best fits its band."]}, "run_times": {"this_property": ["r²SCAN DFPT Γ-point phonons, permittivity and Born charges with their ground state (12 atoms, 54 k-points, 96-point k-mesh for the field's response in a reduced basis): 89 s on 16 vCPUs (AMD EPYC).", "r²SCAN single point with band energies, 2 runs (12 atoms, 32 k-points): 7 s (bands at 133 k-points) and 8 s (bands at 98 k-points) on 16 vCPUs (AMD EPYC).", "r²SCAN single point with band energies, 3 runs (12 atoms, 32 k-points): from 3 s (bands at 2 k-points) to 43 s (bands at 169 k-points) on 4 vCPUs, summing to 51 s.", "Together these used 31 vCPU-minutes."]}}